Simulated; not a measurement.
{"formula": "In3GaAs4", "space_group": "P-43m", "property": "point defect", "of": {"defect": "interstitial H"}, "method": {"name": "DD-RSH-CAM supercell at one k-point, with the atoms held where r²SCAN+rVV10 left them after a search in PBEsol, and corrected for its size", "program": "VASP 6.6.1, with our DFT code for the band gap and the permittivities, and pydefect 0.10.1 for the correction", "known_error": "Hydrogen's levels were 0.13 eV from measured ones on average in eight semiconductors."}, "notes": ["Those differ slightly, which adds to the error of any difference between the runs, and can by itself fail a check.", "Charges from +1 to −1 were calculated, in a supercell of 48 atoms whose images lie 10.3 Å apart. There, at one mean-value k-point, away from Γ, VASP relaxed eleven defect structures with PBEsol, and then, with r²SCAN+rVV10, the best at each charge that the defect held. A relaxation stops, often at its first step in the second functional, once it is predicted to gain under 4 meV more in the first or 8 meV in the second, and that gain is counted. One that runs out of steps may have up to 50 meV left. The size correction (after Kumagai and Oba) uses a static permittivity of 14.5, from our DFT code's perturbation theory with r²SCAN. That functional gives this crystal a direct gap of only 0.28 eV, so the permittivity is a rough one, from a coarse k-mesh that avoids the points of high symmetry.", "A shallow level's depth isn't the hybrid's own, since the model takes its mass and permittivity from the study in r²SCAN."], "caution": "Some of these results are doubtful; see the notes after them.", "values": {"host_band_gap_eV": 0.66, "stable_charges": [1, 0], "transition_levels": [{"charges": "+1/0", "above_valence_band_eV": 0.66, "below_conduction_band_eV": 0.0, "kind": "shallow donor"}]}, "structure": {"cell": {"a": 5.973}, "sites": [["In", "3c", 0, 0.5, 0.5], ["Ga", "1a", 0, 0, 0], ["As", "4e", 0.2395, 0.2395, 0.2395]], "relaxed_in": "r²SCAN+rVV10", "starting_structure": "an ordered model of a disordered alloy, made by putting other elements into a structure from the Materials Project or the Crystallography Open Database and relaxing it with the learned potential PET-OMat"}, "ground_state": {"method": "r²SCAN+rVV10", "program": "our DFT code", "energy_above_hull_meV_per_atom": 15, "magnetic_order": "none"}, "notes_on_the_results": {"notes": ["VASP then ran DD-RSH-CAM on three of the defect's structures and on the perfect cell, with the atoms held. Those are the states that were stable in r²SCAN or might become so, and the hybrid hasn't tested any other charge. The valence-band top is the perfect cell's highest level, moved by r²SCAN's step from its k-point to the true top, and the gap of 0.7 eV is DD-RSH-CAM's by our DFT code. DD-RSH-CAM's share of exact exchange falls from 100% at short range to 8% at long range, which is the inverse of the crystal's electronic permittivity, and is half way between at 0.4 Å.", "As the Fermi level rises through the gap, the defect's charge goes from +1 to 0. (+1/0) is shallow: no deeper state of its electron was found, and a hydrogen-like model with a calculated band mass of 0.052 free-electron masses binds it by under 0.01 eV. No negative state was found to be stable in the gap (though the crossing (+1/−1) lies only 0.27 eV inside the conduction band).", "Counting from the valence-band top, the study from r²SCAN+rVV10's energies, in HSE06's gap of 0.6 eV, has (+1/0) shallow, under 0.01 eV from the conduction-band bottom by a hydrogen-like model.", "At a charge of +1, it has 1 As at 1.52 Å.", "Only its likeliest places were calculated, so a lower one may have been missed. With so narrow a gap in r²SCAN the bands are far from parabolic, so the band mass is rough, and so is a shallow level's depth. Only the nearest neighbours are listed, so longer bonds may be left out.", "The remaining notes are on the crystal's structure and ground state.", "In r²SCAN+rVV10, a gap as narrow as this crystal's is often half the real one, or less."]}, "run_times": {"this_property": ["Our DFT code, r²SCAN DFPT permittivity and Born charges with their ground state (8 atoms, 256 k-points, 256-point k-mesh for the density and further k-points of its own for the field's response): 31 s on 16 vCPUs (AMD EPYC).", "Our DFT code, RPA@r²SCAN dielectric matrix at one q-point with its ground state (8 atoms, 4 k-points, 889 empty bands, 150 eV screening cutoff): 10 s on 16 vCPUs (AMD EPYC).", "Our DFT code, DD-RSH-CAM single point (8 atoms, 5×5×5 k-mesh): 32 s on 16 vCPUs (AMD EPYC).", "Our DFT code, DD-RSH-CAM's screened stand-in single point with band energies, 2 runs (8 atoms, 5×5×5 k-mesh): 38 s (bands at 1 k-point) and 62 s (bands at 3 k-points) on 16 vCPUs (AMD EPYC).", "Our DFT code, r²SCAN single point, 2 runs (8 atoms): 9 s (54 k-points) and 15 s (256 k-points) on 4 vCPUs (Intel Xeon).", "Our DFT code, r²SCAN single point with band energies, 4 runs (8 atoms): from 9 s (5×5×5 k-mesh, bands at 4 k-points) to 16 s (108 k-points, bands at 51 k-points) on 4 vCPUs, summing to 47 s.", "Our DFT code, HSE06 single point with band energies, 2 runs (8 atoms, 5×5×5 k-mesh): 37 s (bands at 1 k-point) and 44 s (bands at 3 k-points) on 16 vCPUs (AMD EPYC).", "Our DFT code, r²SCAN DFPT permittivity and Born charges with their ground state (8 atoms, 54 k-points): 3.3 min on 4 vCPUs (Intel Xeon).", "Our DFT code, r²SCAN DFPT Γ-point phonons with their ground state (8 atoms, 54 k-points): 17 min on 4 vCPUs (Intel Xeon).", "pydefect, finite-size charge corrections, 15 runs: 2 to 3 s each on 4 vCPUs (Intel Xeon), summing to 31 s.", "Its runs, timed or not, include those on the perfect crystal, and the semilocal search for the defect's structures."]}}